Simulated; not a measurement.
{"formula": "Cs2SnBr6", "space_group": "Fm-3m", "property": "the gap in a hybrid whose exact exchange follows the crystal's screening at every distance", "method": {"name": "a range-separated dielectric-dependent hybrid, starting from the crystal as relaxed in r²SCAN+rVV10", "program": "dft", "run_in": "DD-RSH-CAM with spin–orbit coupling", "in_general": "DD-RSH-CAM (Chen et al., 2018, Phys. Rev. Materials 2, 073803) has full exact exchange at short range, and at long range a share 1/ε∞, by r²SCAN. Elements beyond Ni bring spin–orbit coupling, except beside some lanthanides. Zero-point motion is omitted. On 37 semiconductors without O or Cu, at measured cells, its mean error was 0.16 eV, and plain HSE06's 0.22. Many oxides' gaps are 0.5 to 1 eV too wide. The DFT code gives the permittivity, the screening and the levels. Our own scripts fit the range, and find the band edges, taking levels between the k-mesh's points from a like hybrid of shorter range."}, "notes": ["The share at long range is the inverse of the electronic permittivity, which by perturbation theory in r²SCAN is 3.38."], "values": {"band_gap_by_DD-RSH-CAM_in_eV": 3.7, "excess_of_the_least_direct_gap_over_the_band_gap_by_DD-RSH-CAM_in_eV": 0, "electronic_permittivity_by_r²SCAN": 3.38, "inverse_range_of_the_screening_in_Å⁻¹": 1.19}, "structure": {"cell": {"a": 10.778}, "sites": [["Cs", "8c", 0.25, 0.25, 0.25], ["Sn", "4a", 0, 0, 0], ["Br", "24e", 0.2434, 0, 0]], "relaxed_in": "r²SCAN+rVV10", "starting_structure": "a calculated one from the Materials Project"}, "notes_on_the_results": {"notes": ["The DFT code calculated the crystal as relaxed in r²SCAN+rVV10, with no atom moved, and made its orbitals self-consistent in the dielectric-dependent hybrid DD-RSH-CAM. Here its share of exact exchange falls from 100% at short range to 29.6% at long range, and the rest is PBE's. The share is half way down when two electrons are 0.40 Å apart.", "The inverse range, μ = 1.19 Å⁻¹, is fitted to the screening, as calculated at 1290 wavevectors in the random-phase approximation on r²SCAN's bands.", "Band gap in DD-RSH-CAM, with spin–orbit coupling: 3.70 eV, direct, at Γ. Without the coupling the band gap is 3.82 eV."]}, "run_times": {"this_calculation": ["r²SCAN DFPT permittivity and Born charges with their ground state (9 atoms, 4×4×4 k-mesh, further k-points of its own for the field's response): 35 s on 4 vCPUs (AMD EPYC).", "RPA@r²SCAN dielectric matrix at one q-point with its ground state (9 atoms, 1 k-point, 1,306 empty bands, 150 eV screening cutoff): 12 s on 16 vCPUs (AMD EPYC).", "DD-RSH-CAM single point (9 atoms, 3×3×3 k-mesh): 23 s on 16 vCPUs (Intel Xeon).", "DD-RSH-CAM's screened stand-in single point with band energies (9 atoms, 3×3×3 k-mesh, bands at 3 k-points): 30 s on 16 vCPUs (AMD EPYC).", "r²SCAN+SOC single point with band energies (9 atoms, 3×3×3 k-mesh, with a search for the band edges over many further k-points): 5 s on 16 vCPUs (AMD EPYC).", "DD-RSH-CAM+SOC single point (9 atoms, 3×3×3 k-mesh): 96 s on 16 vCPUs (Intel Xeon).", "Together these used 47 vCPU-minutes."]}}